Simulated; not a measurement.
{"formula": "PbCdMn2F8", "space_group": "Cmmm", "property": "effective masses", "method": {"name": "r²SCAN+U without spin–orbit coupling or phonons, as the bare bands' conductivity masses, averaged over each edge's carriers at 300 K", "program": "The DFT code and BoltzTraP2 26.3.1"}, "notes": ["A carrier's mass is the harmonic mean over directions.", "The distance to the next band is the least at one k-point, among the states within 0.1 eV of the edge.", "Spin–orbit coupling on its heavy atoms can change the masses markedly.", "The moments are held in their order, which a real crystal may have lost at 300 K. Another order, even of nearly the same energy, can halve or double a heavy mass.", "Values are capped at 50 mₑ. A heavier mass is only rough, and the interpolation's noise can make it far too light.", "These masses can depend strongly on the U, and with the same U two codes differed by a quarter in one of our tests. Real carriers in such a crystal may hop as small polarons, which are left out.", "The remaining notes are on the crystal's structure and ground state.", "In our tests on five chlorides and bromides, the gap in r²SCAN with a U was up to 1.5 eV too narrow. We have tested no fluoride, whose gap may be several eV too narrow.", "r²SCAN+U can choose the wrong magnetic order, or give one to a crystal that really has none."], "caution": "Some of these results are doubtful; see the notes after them.", "structure": {"cell": {"a": 7.25, "b": 7.309, "c": 6.952}, "sites": [["Pb", "2a", 0, 0, 0], ["Cd", "2d", 0, 0, 0.5], ["Mn", "4l", 0, 0.5, 0.2583], ["F", "4i", 0, 0.3287, 0], ["F", "4j", 0, 0.3111, 0.5], ["F", "8o", 0.2131, 0, 0.2697]], "relaxed_in": "r²SCAN+U (U = 1.7 eV on Mn)", "starting_structure": "a calculated one from the Alexandria database"}, "values": {"electron_mass_mₑ": 0.8, "electron_masses_by_direction_mₑ": {"along c": 0.74, "along a": 0.8, "along b": 0.86}, "electron_density_of_states_mass_mₑ": 0.78, "effective_density_of_conduction_states_at_300_K_per_cm3": 1.7e+19, "distance_to_the_next_conduction_band_of_its_spin_eV": 1.42, "hole_mass_mₑ": 5.9, "hole_masses_by_direction_mₑ": {"along a": 2.1, "along b": 38, "along c": "over 50"}, "hole_density_of_states_mass_mₑ": 11, "effective_density_of_valence_states_at_300_K_per_cm3": 8.9e+20, "distance_to_the_next_valence_band_of_its_spin_eV": 0.02}, "ground_state": {"method": "r²SCAN+U", "program": "dft", "energy_above_hull_meV_per_atom": 56, "magnetic_order": "antiferromagnetic"}, "notes_on_the_results": {"notes": ["Holes: 2.14 mₑ along a, 38.4 along b and 71 along c, with a harmonic mean of 5.91. Their density-of-states mass, with all bands and valleys, is 10.8 mₑ. At the edge's own wavevector, the next band of its spin lies 0.13 eV lower. Among the states within 0.1 eV of the edge, that vertical distance falls to about 0.02 eV.", "The magnetic cell is twice as large as the crystal's primitive cell. That folds the bands, so the next band can be the same one, brought from another wavevector."], "on_the_method": {"known_error": "We have no test on magnets or on bands as narrow as its holes', whose masses depend strongly on the functional and the U, and whose real carriers often hop as small polarons."}}, "run_times": {"this_property": ["r²SCAN+U single point with band energies, 5 runs (24 atoms, 5×5×5 k-mesh, spin-polarised): from 12 s (bands at 30 k-points) to 99 s (bands at 320 k-points) on 16 vCPUs, summing to 4.1 min.", "BoltzTraP2, band interpolation and Boltzmann transport (24 atoms, 8 bands, 424 irreducible k-points): 6 s on 4 vCPUs (AMD EPYC).", "Together these used 66 vCPU-minutes."]}}